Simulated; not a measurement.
{"material": "amorphous SiO₂/largely crystalline HfO₂ with an oxide layer of 50% Al and 50% P", "family": "dipole layers between amorphous silica and largely crystalline hafnia", "design": {"dopant": "P", "codopant": "Al", "share": 50}, "added_cations_1e14_per_cm2": {"Al": 3.63, "P": 3.63}, "method": "Learned potentials made this structure. NEP89 quenched the two films, and PET-MAD relaxed them, and then, with every mass set to 25 u, melted the middle of the stack at 5000 K, held it at 3200 K for 4.5 ps, cooled it to 1400 K in 9 ps and then to 100 K, and relaxed it. r²SCAN at 500 eV (PAW, Γ point, dipole correction) then relaxed it for up to 12 steps, towards 0.12 eV/Å. Atoms tagged 0 stayed where the potentials put them, and those tagged 2 moved as one body. The undoped stacks' and crystalline oxides' values were calculated beforehand in the DFT code, with the same PAW files. A threshold shift is the vacuum step of a blank, which is the same stack with a layer of HfO₂, less this stack's. In trials with P alone, no chain of bonds joined the silica to the hafnia in 3 of 16 cells. The shift of such a cell is that of two separate faces with the oxide between them, and not of a bonded gate stack.", "check_against_measurements": "This method missed its check: for six elements, differences between mean shifts were 0.32 V off, where 0.25 was allowed and predicting no change gives 0.44. That supports a large change's direction, and not its size. The other quantities are unchecked. Measured with Al alone, in other stacks: +40 mV for each 10¹⁴/cm² (Suarez-Segovia et al., IEEE Electron Device Letters), and +0.12 V for 0.56 nm of its oxide (Zheng et al., IEEE Transactions on Electron Devices, 2022). No measured shift was compared for P.", "limits": "There is no silicon channel, gate metal or fixed charge, and the layer was put at the interface by hand. The potentials have no explicit long-range electrostatics. PET-MAD's energies favour large dipoles more than r²SCAN's do, so it probably exaggerates differences between layers. The slab's free faces can set its gap. The melt's height is fixed by an assumed volume for each oxide, which the added thickness mostly repeats.", "note": "This is one small glass. Its step scatters from glass to glass by 0.6 to 1.2 V, depending on the layer, so only the mean of many is a prediction. A state's shares are as the DFT code divides it among the atoms, and another division would give other shares.", "zero_of_the_shifts": "The blank only adds HfO₂ to HfO₂, which should shift nothing, yet its vacuum step lies 0.26 ± 0.05 V from that of the stack with no layer, for an unknown cause. So the zero of these shifts is unsure by about that much, and those from the blank were mostly more negative than the measured ones. This layer's mean shift is negative from the blank and positive from the stack with no layer, so the calculation doesn't show which way it moves a threshold.", "threshold_shift_of_all_cells_V": {"mean": -0.025, "standard_error": 0.11, "cells": 124, "mean_from_the_stack_with_no_layer": 0.246}, "r2SCAN": {"vacuum_step_hafnia_less_silica_eV": -0.456, "slab_gap_eV": 4.275, "highest_filled_state_shares": {"O": 0.94, "Si": 0.0, "Hf": 0.05, "P": 0.0, "Al": 0.01}, "lowest_empty_state_shares": {"O": 0.51, "Si": 0.1, "Hf": 0.35, "P": 0.02, "Al": 0.01}, "threshold_shift_V": -0.972, "largest_force_left_eV_per_angstrom": 0.1, "dopants": {"Al": {"effective_coordination_number": 4.71, "oxygen_bond_angstrom": 1.84, "share_of_its_oxygens_on_Si": 0.0, "share_of_its_oxygens_on_Hf": 0.74}, "P": {"effective_coordination_number": 3.93, "oxygen_bond_angstrom": 1.538, "share_of_its_oxygens_on_Si": 0.0, "share_of_its_oxygens_on_Hf": 0.6}}, "Si_O_Si_bridges": 48, "oxygens_on_one_Si": 0, "O_O_bonds": 0}, "structure_from_the_learned_potentials": {"cell_angstrom": [10.5, 10.5, 30.0], "elements": "O Si Si Si O O O Si O O O Si Si O Si O Si Si Si O Si O O Si O O O Si Si O O O O O Si O O Si O O Si O O O O Si O O Si O O O O Si O Si O O O Si Si O O Si O O O O O O O O O O O O O O O Hf O O O Hf O O O Hf O O Hf O Hf O O O O Hf O O O Hf O O Hf O O Hf Hf Hf O O O Hf O Hf O O O O O Hf Hf Hf Hf O O O Hf Hf O O Hf O O O Hf Hf Hf O Hf O O O O O P O P O P Al O Al O O Al O O Al O O P O O O O O", "tags": "001111000001101110010001101001100011101001111100110101001111100011011110122121111112121212212111211222211221211221212212121221111222122211212221111111111111111111111111", "positions_angstrom": [[3.377, 3.662, 6.166], [4.443, 4.417, 7.15], [7.14, 6.536, 9.336], [3.757, 1.133, 12.553], [7.584, 6.883, 12.51], [1.463, 6.383, 12.285], [4.053, 10.207, 8.615], [3.452, 9.07, 7.612], [10.32, 10.194, 5.98], [0.429, 7.787, 7.263], [9.6, 4.135, 7.478], [3.583, 8.782, 12.193], [4.834, 10.32, 10.038], [0.727, 4.237, 5.522], [4.808, 3.756, 12.723], [4.137, 0.929, 10.999], [0.862, 7.75, 11.617], [1.226, 7.245, 8.611], [0.24, 4.218, 8.596], [3.508, 4.658, 13.129], [5.361, 7.169, 7.094], [0.87, 9.965, 8.435], [9.397, 2.346, 5.489], [8.362, 8.038, 11.639], [0.788, 1.197, 10.303], [4.699, 8.564, 6.708], [8.233, 1.838, 11.116], [9.644, 3.925, 5.891], [10.428, 0.563, 9.11], [1.992, 8.903, 11.906], [9.057, 10.396, 9.635], [4.219, 6.012, 7.027], [7.773, 5.666, 8.122], [6.551, 6.678, 6.102], [1.337, 2.26, 11.393], [4.773, 3.497, 11.123], [9.936, 3.696, 9.9], [0.819, 9.331, 6.935], [4.687, 2.223, 13.334], [2.749, 7.837, 8.45], [1.814, 3.294, 6.369], [8.189, 7.542, 10.077], [2.224, 1.59, 12.567], [3.828, 10.092, 13.273], [6.134, 4.628, 13.027], [3.043, 5.983, 12.312], [6.019, 4.172, 6.757], [0.948, 5.666, 8.708], [7.861, 0.297, 10.641], [6.401, 0.223, 9.906], [9.992, 1.498, 7.856], [9.893, 8.053, 12.192], [1.41, 1.772, 5.959], [3.61, 4.134, 10.193], [2.364, 9.515, 6.484], [7.235, 5.285, 6.612], [3.878, 7.32, 12.802], [2.218, 3.364, 10.586], [0.664, 7.744, 10.03], [9.226, 3.155, 11.274], [7.182, 5.372, 12.026], [4.112, 3.984, 8.675], [5.928, 7.349, 8.622], [10.37, 1.303, 6.275], [6.592, 5.55, 10.511], [0.023, 2.793, 12.178], [1.483, 3.366, 7.967], [7.843, 9.588, 11.75], [4.572, 8.968, 10.927], [8.456, 4.382, 11.956], [3.413, 5.669, 10.73], [8.346, 4.826, 5.496], [1.785, 9.184, 20.46], [3.401, 5.312, 22.694], [10.4, 0.062, 22.69], [8.738, 9.202, 20.507], [6.9, 7.84, 22.503], [6.538, 4.351, 19.342], [0.554, 3.679, 18.572], [3.6, 8.231, 20.469], [5.222, 6.69, 20.791], [3.556, 4.526, 19.505], [3.584, 0.963, 16.135], [10.401, 3.838, 24.079], [5.142, 8.187, 16.468], [8.649, 2.545, 24.451], [8.814, 3.871, 20.32], [1.65, 1.175, 22.973], [1.961, 0.163, 17.813], [5.15, 7.797, 24.459], [3.401, 3.837, 24.076], [1.553, 3.864, 20.84], [5.152, 1.174, 22.973], [1.66, 6.666, 20.833], [0.189, 9.0, 18.591], [7.192, 1.554, 18.757], [3.399, 2.586, 22.49], [8.507, 0.17, 19.045], [5.112, 1.939, 20.806], [1.654, 4.985, 24.51], [3.4, 0.059, 22.687], [8.65, 6.43, 22.99], [1.65, 2.544, 24.444], [6.95, 6.801, 18.482], [1.596, 5.268, 19.339], [8.651, 10.241, 24.507], [10.401, 5.314, 22.698], [6.914, 8.135, 20.375], [10.4, 9.094, 24.086], [0.852, 9.092, 16.685], [4.729, 5.656, 16.992], [5.151, 2.544, 24.445], [10.393, 2.59, 22.492], [8.459, 5.286, 18.926], [5.151, 4.984, 24.509], [10.364, 7.863, 20.342], [10.392, 7.841, 22.504], [8.648, 7.798, 24.465], [2.772, 8.742, 16.185], [6.899, 2.588, 22.491], [7.096, 9.242, 18.578], [8.65, 1.178, 22.976], [6.99, 2.652, 20.33], [5.153, 6.426, 22.987], [6.902, 3.837, 24.078], [8.612, 1.389, 20.892], [3.749, 7.384, 18.667], [8.939, 4.368, 17.338], [4.453, 9.788, 15.457], [3.401, 9.093, 24.082], [6.903, 5.313, 22.695], [1.652, 10.24, 24.504], [10.432, 2.689, 20.355], [5.15, 10.24, 24.505], [1.648, 7.798, 24.457], [8.652, 4.986, 24.511], [5.086, 5.648, 18.858], [3.293, 2.696, 20.368], [6.901, 9.092, 24.085], [1.769, 1.306, 20.708], [1.651, 6.427, 22.987], [6.902, 0.06, 22.69], [3.398, 7.838, 22.502], [8.525, 6.7, 20.817], [8.356, 0.256, 14.7], [1.56, 2.369, 16.6], [1.359, 6.052, 15.975], [6.258, 0.09, 16.167], [2.605, 1.49, 17.21], [10.286, 6.298, 19.056], [9.537, 0.714, 15.718], [1.208, 0.005, 19.466], [5.222, 9.28, 20.576], [3.659, 7.046, 16.762], [0.633, 4.759, 15.716], [2.626, 6.351, 15.19], [10.441, 3.506, 16.828], [1.976, 6.083, 17.43], [9.607, 2.206, 15.762], [6.722, 8.14, 17.286], [6.189, 9.456, 14.084], [3.354, 2.059, 18.405], [7.168, 9.812, 15.189], [9.2, 0.028, 17.032], [7.766, 8.572, 15.883], [0.298, 10.457, 15.25], [10.351, 1.086, 19.12], [0.386, 7.28, 15.949]]}, "structure_after_r2SCAN": {"cell_angstrom": [10.5, 10.5, 30.0], "elements": "O Si Si Si O O O Si O O O Si Si O Si O Si Si Si O Si O O Si O O O Si Si O O O O O Si O O Si O O Si O O O O Si O O Si O O O O Si O Si O O O Si Si O O Si O O O O O O O O O O O O O O O Hf O O O Hf O O O Hf O O Hf O Hf O O O O Hf O O O Hf O O Hf O O Hf Hf Hf O O O Hf O Hf O O O O O Hf Hf Hf Hf O O O Hf Hf O O Hf O O O Hf Hf Hf O Hf O O O O O P O P O P Al O Al O O Al O O Al O O P O O O O O", "tags": "001111000001101110010001101001100011101001111100110101001111100011011110122121111112121212212111211222211221211221212212121221111222122211212221111111111111111111111111", "positions_angstrom": [[3.377, 3.662, 6.166], [4.443, 4.417, 7.15], [7.147, 6.548, 9.336], [3.775, 1.182, 12.517], [7.616, 6.918, 12.504], [1.474, 6.452, 12.291], [4.053, 10.207, 8.615], [3.452, 9.07, 7.612], [10.32, 10.194, 5.98], [0.429, 7.787, 7.263], [9.6, 4.135, 7.478], [3.609, 8.831, 12.161], [4.851, 10.364, 10.02], [0.727, 4.237, 5.522], [4.808, 3.809, 12.723], [4.155, 0.987, 10.961], [0.878, 7.808, 11.606], [1.226, 7.245, 8.611], [0.24, 4.218, 8.596], [3.498, 4.702, 13.105], [5.361, 7.169, 7.094], [0.87, 9.965, 8.435], [9.397, 2.346, 5.489], [8.376, 8.072, 11.619], [0.793, 1.218, 10.287], [4.699, 8.564, 6.708], [8.235, 1.858, 11.109], [9.644, 3.925, 5.891], [10.428, 0.563, 9.11], [2.02, 8.958, 11.864], [9.059, 10.406, 9.632], [4.219, 6.012, 7.027], [7.773, 5.666, 8.122], [6.551, 6.678, 6.102], [1.336, 2.285, 11.38], [4.775, 3.555, 11.121], [9.922, 3.709, 9.891], [0.819, 9.331, 6.935], [4.698, 2.269, 13.304], [2.749, 7.837, 8.45], [1.814, 3.294, 6.369], [8.202, 7.559, 10.06], [2.237, 1.615, 12.539], [3.867, 10.144, 13.226], [6.129, 4.687, 13.028], [3.051, 6.039, 12.299], [6.019, 4.172, 6.757], [0.948, 5.666, 8.708], [7.86, 0.325, 10.624], [6.412, 0.271, 9.866], [9.992, 1.498, 7.856], [9.908, 8.139, 12.165], [1.41, 1.772, 5.959], [3.603, 4.168, 10.192], [2.364, 9.515, 6.484], [7.235, 5.285, 6.612], [3.922, 7.365, 12.734], [2.209, 3.392, 10.571], [0.664, 7.754, 10.021], [9.219, 3.178, 11.27], [7.191, 5.411, 12.033], [4.112, 3.984, 8.675], [5.928, 7.349, 8.622], [10.37, 1.303, 6.275], [6.599, 5.582, 10.519], [0.023, 2.817, 12.163], [1.483, 3.366, 7.967], [7.825, 9.608, 11.716], [4.61, 9.02, 10.908], [8.453, 4.406, 11.949], [3.386, 5.705, 10.708], [8.346, 4.826, 5.496], [2.025, 9.343, 20.323], [3.639, 5.447, 22.556], [10.638, 0.196, 22.553], [8.963, 9.346, 20.392], [7.138, 7.974, 22.366], [6.754, 4.487, 19.197], [0.746, 3.838, 18.444], [3.824, 8.365, 20.342], [5.447, 6.831, 20.641], [3.777, 4.681, 19.383], [3.746, 1.163, 15.984], [10.639, 3.973, 23.942], [5.31, 8.358, 16.373], [8.887, 2.679, 24.313], [9.03, 4.018, 20.188], [1.888, 1.31, 22.835], [2.138, 0.351, 17.659], [5.388, 7.932, 24.321], [3.639, 3.972, 23.938], [1.768, 4.011, 20.711], [5.39, 1.309, 22.836], [1.899, 6.82, 20.694], [0.405, 9.158, 18.472], [7.478, 1.714, 18.594], [3.637, 2.72, 22.352], [8.755, 0.306, 18.922], [5.341, 2.081, 20.65], [1.892, 5.119, 24.372], [3.638, 0.194, 22.55], [8.888, 6.565, 22.853], [1.888, 2.679, 24.306], [7.157, 6.952, 18.334], [1.807, 5.409, 19.221], [8.889, 10.376, 24.369], [10.639, 5.449, 22.56], [7.138, 8.277, 20.246], [10.637, 9.229, 23.948], [0.986, 9.307, 16.549], [4.899, 5.807, 16.852], [5.388, 2.678, 24.308], [10.631, 2.724, 22.354], [8.667, 5.436, 18.804], [5.389, 5.118, 24.371], [10.587, 8.01, 20.216], [10.629, 7.976, 22.367], [8.886, 7.933, 24.328], [2.927, 8.921, 16.073], [7.137, 2.722, 22.353], [7.338, 9.391, 18.441], [8.888, 1.312, 22.838], [7.216, 2.79, 20.178], [5.391, 6.561, 22.849], [7.14, 3.971, 23.941], [8.839, 1.523, 20.749], [3.952, 7.525, 18.536], [9.13, 4.53, 17.206], [4.597, 9.958, 15.386], [3.638, 9.227, 23.945], [7.14, 5.447, 22.558], [1.89, 10.374, 24.366], [10.646, 2.835, 20.222], [5.387, 10.374, 24.367], [1.886, 7.933, 24.32], [8.89, 5.12, 24.373], [5.304, 5.787, 18.71], [3.524, 2.856, 20.241], [7.139, 9.227, 23.947], [2.006, 1.457, 20.564], [1.889, 6.562, 22.85], [7.139, 0.194, 22.553], [3.636, 7.972, 22.364], [8.744, 6.842, 20.676], [8.485, 0.468, 14.607], [1.73, 2.559, 16.459], [1.524, 6.238, 15.864], [6.411, 0.275, 16.113], [2.776, 1.684, 17.07], [10.505, 6.45, 18.94], [9.734, 0.875, 15.555], [1.448, 0.165, 19.337], [5.446, 9.415, 20.43], [3.834, 7.21, 16.658], [0.793, 4.951, 15.588], [2.782, 6.529, 15.064], [10.63, 3.676, 16.701], [2.156, 6.247, 17.304], [9.773, 2.362, 15.659], [6.903, 8.301, 17.159], [6.305, 9.712, 13.99], [3.534, 2.248, 18.258], [7.294, 10.026, 15.1], [9.511, 0.125, 16.876], [7.911, 8.768, 15.736], [0.471, 10.636, 15.01], [10.585, 1.233, 18.988], [0.56, 7.474, 15.839]]}, "run_times": ["melt and quench of 2 cells with the learned potential PET-MAD, 64 runs (168 atoms): 2,604 to 7,128 s each on 4 vCPUs (AMD EPYC, Intel Xeon).", "r²SCAN relaxation, 127 runs (168 atoms): 114 to 1,436 s each on 16 vCPUs (AMD EPYC, Intel Xeon).", "HSE06 single point, 4 runs (168 atoms): 409 to 771 s each on 16 vCPUs (AMD EPYC, Intel Xeon)."]}